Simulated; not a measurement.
{"property": "XPS core-level shifts at a defect", "host": "hexagonal La₂O₃", "formula": "La2O3", "space_group": "P-3m1", "defect": "Hf on a site of La", "symbol": "Hf_La(+1)", "charge": 1, "series": ["Core-level shifts of the host's atoms around a guest on a site of La in hexagonal La₂O₃"], "method": "Every value is calculated by DFT, and not measured, in the plane-wave PAW program VASP 6.6.1. The cell has 120 sites, on a lattice from r²SCAN in our DFT code, with one mean-value k-point, a cutoff of 410 eV and the PAW files Hf_sv_GW, La and O. The start is the lowest state of this charge in an earlier search of many sites, shapes and spins, in r²SCAN and HSE06. Its relaxation is in the meta-GGA r²SCAN, as a closed shell. That state's bonds, charges and core levels are used to choose at most three atoms, within 5.5 Å of the defect. On that structure, r²SCAN, the screened hybrid HSE06 and the GGA PBEsol give each one's binding energy as the difference of two total energies (ΔSCF), without and with a whole core hole. Its electron leaves the cell, the valence electrons relax, and the atoms and the other core electrons are held. The hole has no spin, and there is no spin–orbit coupling. Such an energy holds a constant of the PAW file, so only its shift is given, from a reference in the same supercell. Our own code aligns each cell with the perfect one by its far atoms' core levels, and takes out the potential of a charged defect's images, as Kumagai and Oba's point charges (Phys. Rev. B 89, 195205) in the crystal's calculated static permittivity. Bader charges are from critic2, with the smooth valence density summed in the whole density's basins, so they can differ from all-electron ones. The warm-ups start from neutral atoms' density, which in a charged cell draws a harmless warning from VASP's mixer (BRMIX).", "definitions": "A positive shift is to a higher binding energy. It's that between two peaks of one sample, with one Fermi level, in the limit of few defects. A defect that moves the Fermi level also moves all the peaks together, which isn't counted. A charged defect's own potential is counted, with no screening by free carriers or by a nearby defect of the other sign. The initial-state part is from the Kohn–Sham core level in the ground state, and the screening part is the rest, which is negative where the electrons screen the hole better than at the reference. The final state is the one that an SCF with a closed shell reached, and there are no satellites, widths or intensities. Few atoms lie beside a dilute defect, so a shift doesn't show that its peak could be seen. A small v is a vacancy.", "lab_check": "This method missed its lab check, whose mark was a mean miss of 25%. On 36 shifts of a host's atom with one or two known bonds changed, r²SCAN's mean miss was 0.63 eV, or 56% of the measured shifts' mean size (59% in HSE06 and 52% in PBEsol). Of the 34 that were measured at 0.3 eV or more, it gave 33 the right sign and 1 almost no shift, but it gave the smaller shift of Si–H in silicon the wrong sign. All are lines of O, C, Si, Ge or As, so no metal's line was checked, and none was measured at a lone defect in a bulk crystal. They are of the same bond at a surface, at an interface or in a film, where its strain, screening and charge differ. Our shift was too large in 13 of the 14 where our defect was charged (mostly O–H), and too small in 15 of the 22 where it was neutral. On 6 shifts between two forms of a guest, mostly in heavily doped or implanted samples, r²SCAN's mean miss was 2.55 eV (89%), with every sign right. Most of that miss is from two shifts in SiO₂ between forms of opposite charge, which it made about 2.5 times too large.", "known_error": "In our tests in r²SCAN, a cell about twice as large moved 35 shifts at 16 charged defects by a mean 0.02 eV (1.5% of their mean size) and at most 0.08, and 12 shifts at 6 neutral ones by a mean 0.04 eV (6%) and at most 0.15, at a deep defect in silicon. A cutoff of 600 eV with harder PAW files for the light elements moved 20 shifts by a mean 0.01 eV (0.7%). Like atoms' core levels in the perfect cells differ by up to 0.04 eV, and mostly by under 0.01, so a shift of under 0.1 eV means little. Searching 61 defects again, with three times the random moves, found a lower state at 7 of their 183 stable charges (4%).", "notes": ["Hf's own line isn't given, as this defect is the reference for Hf's other forms in this crystal."], "lines": [{"line": "O 1s", "atom": "O7", "which": "the O whose bonds the defect changes most, or one of several such, which is on or near a site of its own, 2.2 Å from the nearest part of the defect", "neighbours_in_r²SCAN": "1 Hf at 2.17 Å and 4 La at 2.61 to 2.87 Å", "Bader_charge_in_r²SCAN_e": -1.41, "against": "the line of O on the same kind of site in the perfect crystal", "shift_eV": {"r²SCAN": 0.53, "HSE06": 0.53, "PBEsol": 0.48}, "shift_from_the_mean_line_of_all_its_sites_eV": {"r²SCAN": 0.27, "HSE06": 0.27, "PBEsol": 0.23}, "agreement_between_methods": "The three methods agree on the sign. They span 0.05 eV, or 10% of their mean size.", "parts_in_r²SCAN_eV": {"initial_state": 0.37, "screening": 0.16}, "alignment_and_images_included_in_r²SCAN_eV": 0.03, "reference_sites_in_r²SCAN": [{"is_this_atom's": true, "share": 0.33, "neighbours": "6 La at 2.73 Å", "Bader_charge_e": -1.44, "shift_from_the_mean_eV": -0.26}, {"share": 0.67, "neighbours": "4 La at 2.37 to 2.45 Å", "Bader_charge_e": -1.36, "shift_from_the_mean_eV": 0.13}]}, {"line": "O 1s", "atom": "O1", "which": "of the O at and around the defect, the one with the largest negative initial-state shift, which is part of the defect itself, on no site of O's own or sharing one", "neighbours_in_r²SCAN": "4 La at 2.30 to 2.57 Å and 3 O at 2.85 to 2.87 Å", "Bader_charge_in_r²SCAN_e": -1.35, "against": "the mean line of O's sites in the perfect crystal", "shift_eV": {"r²SCAN": -0.03, "HSE06": -0.02, "PBEsol": -0.02}, "agreement_between_methods": "The three methods agree that it's within 0.1 eV of zero. They span 0.01 eV.", "parts_in_r²SCAN_eV": {"initial_state": -0.19, "screening": 0.16}, "alignment_and_images_included_in_r²SCAN_eV": 0.04, "reference_sites_in_r²SCAN": [{"share": 0.33, "neighbours": "6 La at 2.73 Å", "Bader_charge_e": -1.44, "shift_from_the_mean_eV": -0.26}, {"share": 0.67, "neighbours": "4 La at 2.37 to 2.45 Å", "Bader_charge_e": -1.36, "shift_from_the_mean_eV": 0.13}]}], "structure_in_r²SCAN": {"shape": "One O lies between the sites, with 4 La at 2.30 to 2.57 Å and 3 O at 2.85 to 2.87 Å. One Hf lies on a 7-fold site of La, with 6 O at 2.11 to 2.17 Å. A 4-fold site of O is empty, 1.06 Å from the O and 2.64 Å from the Hf. Those two atoms are 3.70 Å apart. The empty site of O is of kind 2 of 2, which has 4 La at 2.37 to 2.45 Å in the perfect crystal.", "largest_force_eV_per_Å": 0.03, "triplet_above_the_closed_shell_at_this_structure_and_k_point_eV": 4.28, "nearest_and_most_shifted_atoms": {"columns": "atom, x, y and z (Å from the defect's middle), Bader charge (e), and initial-state shift (eV; La 3d and O 1s) from its own site in the perfect crystal, or for one of the defect's own atoms from its reference", "rows": ["O1 0.000 0.004 -1.586 -1.35 -0.19", "Hf2 0.000 0.006 2.111 +2.59 –", "O3 1.614 0.927 1.106 -1.37 +0.27", "O4 -1.614 0.927 1.106 -1.37 +0.27", "O5 0.001 -1.867 1.125 -1.38 +0.25", "O6 1.561 -0.883 3.321 -1.41 +0.37", "O7 -1.563 -0.884 3.320 -1.41 +0.37", "O8 -0.001 1.827 3.287 -1.42 +0.37", "La9 0.001 -2.279 -1.276 +2.09 +0.07", "La10 -2.001 1.125 -1.287 +2.09 +0.08", "La11 2.001 1.127 -1.287 +2.09 +0.08", "La12 0.002 0.102 -4.151 +2.09 +0.04", "O13 0.003 2.581 -2.802 -1.41 -0.06", "O14 -2.285 -1.292 -2.751 -1.41 -0.06", "O15 2.285 -1.294 -2.752 -1.41 -0.06", "La16 0.001 -2.184 4.956 +2.10 -0.13", "La17 -1.931 3.284 1.880 +2.09 +0.29", "La18 1.934 3.285 1.881 +2.09 +0.29", "La19 3.815 0.029 1.903 +2.09 +0.28", "La20 -1.878 -3.356 1.891 +2.09 +0.28", "La21 1.879 -3.355 1.892 +2.09 +0.29"]}, "primitive_cell_Å": ["3.9352 0.0000 0.0000", "-1.9676 3.4080 0.0000", "0.0000 0.0000 6.1270"], "supercell_matrix": [[2, 4, 0], [2, -2, 0], [-1, -2, -2]], "nearest_image_Å": 13.6}, "run_times": ["r²SCAN relaxation in VASP, with core levels and a triplet's single point (120 atoms): 3,326 s on 16 vCPUs (AMD EPYC).", "r²SCAN relaxation of the perfect cell in VASP, with core levels (120 atoms): 1,021 s on 16 vCPUs (AMD EPYC).", "r²SCAN single point in VASP, and its Bader charges in critic2, 2 runs (120 atoms): 481 to 653 s each on 16 vCPUs (AMD EPYC).", "r²SCAN single points without a core hole and with each, in VASP, from a semilocal warm-up, 2 runs (120 atoms): 2,306 to 6,344 s each on 16 vCPUs (AMD EPYC).", "HSE06 single point without a core hole, in VASP, from a semilocal warm-up, 2 runs (120 atoms): 1,581 to 1,659 s each on 16 vCPUs (Intel Xeon).", "HSE06 single point with a core hole, in VASP, from a semilocal warm-up, 4 runs (120 atoms): 1,027 to 1,683 s each on 16 vCPUs (AMD EPYC, Intel Xeon).", "PBEsol single points without a core hole and with each, in VASP, from a semilocal warm-up, 2 runs (120 atoms): 912 to 1,007 s each on 16 vCPUs (AMD EPYC).", "PBEsol single point without a core hole, in VASP, from a semilocal warm-up (120 atoms): 292 s on 16 vCPUs (AMD EPYC)."]}